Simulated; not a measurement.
{"formula": "La5PdZn4", "space_group": "P4/mmm", "property": "optical response and colour of a metal", "method": {"name": "r²SCAN", "program": "dft", "known_error": "In our tests on 21 metals, its reflectance near 633 nm missed the measured one by 4 percentage points in the median, but by 19 to 28 in copper, TiN and AuAl₂, and in an earlier test by 38 in VN."}, "notes": ["The spectrum is that of independent particles, without local fields or spin–orbit coupling. The free electrons' damping isn't calculated, but taken as 0.1 eV. The transitions between bands are smeared by 0.1 eV, and their lifetimes, which would smooth peaks and dips, are left out.", "A reflectance is a flat surface's at normal incidence, and the colour is that of its mirror reflection in daylight. They and ε are means over polarisations. The film is free-standing and has that mean ε, and the sunlight is AM1.5G. The sphere is far smaller than the wavelength, and a value for a range is a mean over photon energy. The dip is the lowest clear local minimum from 390 to 750 nm, and its place is only rough.", "r²SCAN misplaces the f levels of La, so the transitions from or to them are unreliable.", "The lowest plasmon is taken as the first energy at which ε₁ rises through zero with an ε₂ under 2, or under 5 if that zero is sharp. The strongest peak of energy loss can lie far higher. Over 8 eV ε₁ often grazes zero, so the plasmon can be many eV wide, and another zero could have counted. Its energy hasn't been tested against measurement."], "values": {"unscreened_plasma_energy_of_free_electrons_eV": 3.76, "least_unscreened_plasma_energy_over_polarisations_eV": 3.03, "polarisation_of_plasmon_and_onset": "across c", "lowest_plasmon_eV": 11.55, "interband_onset_eV": null, "reflectance_percent": {"450 nm": 59, "550 nm": 58, "633 nm": 57, "650 nm": 57}, "permittivity_at_633_nm": {"ε1": -3.6, "ε2": 19}, "dip_in_reflectance": {"wavelength_nm": 620, "reflectance_percent": 56}, "interband_ε2": {"0.5 eV": 62, "0.75 eV": 41, "1 eV": 37, "1.25 eV": 27, "1.5 eV": 25, "2 eV": 19, "3 eV": 8.5, "5 eV": 8.3}, "plasmonic_quality_−ε1/ε2_at_633_nm": 0.19, "colour_CIELAB": {"L*": 81, "a*": -4, "b*": 0, "C*": 4}, "sunlight_absorbed_by_an_opaque_piece_percent": 38, "daylight_through_a_10_nm_film_percent": 23, "width_of_hyperbolic_range_eV": 0.0, "absorption_of_a_small_sphere_in_water_um2_per_um3": {"400 to 700 nm": 21, "700 to 1350 nm": 5.4}, "mean_interband_ε2_from_800_to_2500_nm": 36}, "structure": {"cell": {"a": 3.754, "c": 18.523}, "sites": [["La", "1a", 0, 0, 0], ["La", "2g", 0, 0, 0.2015], ["La", "2g", 0, 0, 0.4054], ["Pd", "1d", 0.5, 0.5, 0.5], ["Zn", "2h", 0.5, 0.5, 0.1013], ["Zn", "2h", 0.5, 0.5, 0.3011]], "relaxed_in": "r²SCAN", "starting_structure": "a calculated one from the Alexandria database"}, "ground_state": {"method": "r²SCAN", "program": "dft", "energy_above_hull_meV_per_atom": 15, "magnetic_order": "none"}, "notes_on_the_results": {"notes": ["The free electrons' plasma energy is 3.76 eV (4.1 across c and 3.0 along c). The plasmon is given for light polarised across c, where the crystal conducts best. With the transitions between bands, the lowest plasmon lies at 11.55 eV, where that polarisation's ε₁ rises through zero and ε₂, with the free electrons' part, is 0.41.", "For light polarised across c, the ε₂ of the transitions between bands is already over 1 at 0.3 eV, the lowest energy that is looked at, so no onset is given. A clear window, in which it stays under 1 just above the plasmon, is looked for only where the plasmon lies under 5 eV.", "At 633 nm, depending on the polarisation, it reflects 56% across c and 59% along c, a contrast of 3 points.", "The absorption of a small sphere of it in water has no strong, clear peak between 0.5 and 5 eV, but rises to 59 μm² per μm³ by 5 eV. The sphere's plasmon needs ε₁ near −3.5 and a small ε₂."]}, "run_times": {"this_property": ["r²SCAN single point with independent-particle optics (10 atoms, 256 k-points, 128-point k-mesh for the optics, 201 bands, k·p interpolation between the k-points): 2.2 min on 4 vCPUs (AMD EPYC)."]}}